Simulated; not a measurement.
{"formula": "BeMnSe2", "space_group": "I-42d", "property": "refractive index and optical absorption", "method": {"name": "r²SCAN by independent particles, moved to HSE06's gap, without excitons, local fields, phonons or spin–orbit coupling", "program": "dft", "known_error": "We have no test on magnets, and in our tests on 54 other crystals with direct gaps over 1.2 eV, it missed the refractive index measured below the gap by 3% on average."}, "notes": ["In a magnet one shift for all transitions is crude, and those within an ion's own shell, which colour many such crystals, are missing.", "The onsets share the error of HSE06's gap. In our tests on eight chalcogenides of divalent manganese, HSE06 missed the measured gap by 0.3 eV on average, and was about 1 eV too narrow in the one oxide.", "Coordinates of k are in the reciprocal axes of the conventional cell.", "The remaining notes are on the crystal's structure and ground state.", "r²SCAN can choose the wrong magnetic order, or give one to a crystal that really has none."], "caution": "The crystal's structure or ground state is in some doubt; see the notes after the results.", "structure": {"cell": {"a": 5.583, "c": 10.631}, "sites": [["Be", "4a", 0, 0, 0], ["Mn", "4b", 0, 0, 0.5], ["Se", "8d", 0.2082, 0.25, 0.125]], "relaxed_in": "r²SCAN", "starting_structure": "a calculated one from the Alexandria database"}, "values": {"refractive_index_at_long_wavelengths": 2.4, "electronic_permittivity": 5.78, "refractive_index_at_589_nm": 2.54, "refractive_index_at_589_nm_by_polarisation": {"across c": 2.55, "along c": 2.51}, "birefringence_at_long_wavelengths": 0.038, "birefringence_at_589_nm": 0.047, "abbe_number": 14, "onset_of_direct_absorption_at_1_per_μm_eV": 3.51, "onset_above_band_gap_eV": 0.0, "onset_of_direct_absorption_at_10_per_μm_eV": 3.61, "direct_absorption_at_589_nm_per_μm": 0, "efficiency_of_an_ideal_solar_cell_0.5_μm_thick_by_direct_absorption_percent": 1.2}, "ground_state": {"method": "r²SCAN", "program": "dft", "energy_above_hull_meV_per_atom": 30, "magnetic_order": "antiferromagnetic"}, "notes_on_the_results": {"notes": ["Every transition is moved up by 0.66 eV, which makes the least direct gap 3.51 eV, as in HSE06. That is also its band gap.", "The transition across r²SCAN's least direct gap, at a point near k = (0, 0, 0.13), is weak: its Kane energy 2|p|²/m is 0.88 eV, as a mean over polarisations (1.3 across c and 0.00 along c). That is summed over the 2 transitions within about 0.03 eV of the lowest. The first transition at that point whose mean Kane energy is 1 eV or more lies 0.91 eV higher.", "The polarisations' onsets lie close together: their spread, from where one reaches 1 per μm to where all do, is 0.05 eV.", "Up to 11 eV, the mean ε₂, smoothed by 0.1 eV, has peaks of 5.8 at 4.2 eV, 8.9 at 5.8 eV and 9.7 at 8.0 eV.", "The remaining notes are on the crystal's structure and ground state.", "Without a U, the gap in r²SCAN of a compound with moments on an open d shell can be several times too narrow."]}, "run_times": {"this_property": ["HSE06 single point with band energies (8 atoms, 75 k-points, bands at 8 k-points, spin-polarised): 25 s on 16 vCPUs (AMD EPYC).", "r²SCAN single point with independent-particle optics (8 atoms, 245 k-points, 92 bands, k·p interpolation between the k-points, spin-polarised): 2.6 min on 4 vCPUs (Intel Xeon).", "r²SCAN single point with independent-particle optics (8 atoms, 245 k-points, 1 k-point for the optics, 26 empty bands, spin-polarised): 1.9 min on 4 vCPUs (Intel Xeon).", "Together these used 25 vCPU-minutes."]}}